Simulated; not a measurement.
{"formula": "Zn3Ta2O8", "space_group": "C2/c", "property": "vacancy", "of": {"defect": "Zn vacancy", "site": ["Zn", "4e", 0, 0.2378, 0.25], "charge": 0}, "method": {"name": "r²SCAN supercell, relaxed in a fixed cell", "program": "dft", "known_error": "In 25 pure metals the vacancy's energy was 0.3 eV from the measured one on average and up to 1.1 eV off, and five vacancies other than O's in compounds with a gap were 0.2 to 1.1 eV too low; no alloy or metallic compound was checked, and of magnetic compounds only two oxides, whose O vacancies were 0.3 and 0.9 eV too high."}, "notes": ["Those differ slightly, which adds to the error of any difference between the runs, and can by itself fail a check.", "It is in a supercell of 130 atoms that repeats every 12.7 Å.", "In the compound the chemical potential of Zn is at most its element's, and wherever it is lower, the vacancy costs less by as much.", "Only the neutral defect was calculated, though in a crystal with a gap a charged one may cost less.", "An element's sites are numbered in the order in which the structure lists them.", "The values leave out spin–orbit coupling.", "The remaining notes are on the crystal's structure and ground state.", "In a wide-gap oxide of Ti, V, Nb, Ta, Mo or W, the gap in r²SCAN is typically 0 to 15% below the measured edge of absorption, by our tests."], "caution": "Some of these results are doubtful; see the notes after them.", "structure": {"cell": {"a": 8.866, "b": 8.41, "c": 9.504, "beta": 116.1}, "sites": [["Zn", "4e", 0, 0.2378, 0.25], ["Zn", "8f", 0.1579, 0.4778, 0.9954], ["Ta", "8f", 0.0813, 0.1424, 0.6272], ["O", "8f", 0.04, 0.1014, 0.1045], ["O", "8f", 0.0548, 0.3639, 0.5905], ["O", "8f", 0.15, 0.1345, 0.8552], ["O", "8f", 0.1968, 0.3767, 0.3547]], "relaxed_in": "r²SCAN", "starting_structure": "a calculated one from the Materials Project"}, "values": {"formation_energy_with_its_atom_put_in_its_element_eV": 6.67, "the_same_with_no_atom_moved_eV": 7.58, "element_as": "hcp Zn (space group P6_3/mmc)", "change_of_net_moment_muB": 2.0}, "ground_state": {"method": "r²SCAN", "program": "dft", "energy_above_hull_meV_per_atom": 0, "magnetic_order": "none"}, "notes_on_the_results": {"notes": ["Of the sites that DFT relaxed, the cheapest is Zn1.", "Relaxing moves the nearest atoms: 4 O by 0.09 to 0.29 Å outwards.", "The crystal's gap in r²SCAN is 4.26 eV, and the vacancy leaves 2.0 empty states in it, about 0.8 eV above the valence band.", "Many real oxides, nitrides and halides trap a hole on one or two anions beside a cation's vacancy, and a functional without exact exchange tends to spread it. So such a vacancy's empty levels may lie much deeper in the gap, and nothing here shows that it is a shallow acceptor.", "A learned potential (PET-OMat) gave DFT its first guesses. It also pushed the atoms around this vacancy to look for other minima, and the lowest that it reached in that way led DFT to a higher form. Eight further starting structures for DFT had a new bond between two of the vacancy's anions. Those gave no clearly lower form. Also relaxed: Zn2 from its first guess, 0.21 eV higher (its largest move is O's 0.24 Å); Zn1 from a pushed guess, 0.24 eV higher (its largest move is Zn's 1.52 Å and its shortest new contact is O–Zn at 2.01 Å); Zn1 from a starting structure with bonded anions, 0.54 eV higher (its largest move is O's 1.53 Å, its shortest new contact is O–O at 1.47 Å and its highest filled level lies about 0.7 eV above the valence band); Zn2 from a starting structure with bonded anions, 0.56 eV higher; Zn1 from a starting structure with bonded anions, 0.70 eV higher; Zn2 from a starting structure with bonded anions, 0.79 eV higher; Zn1 from a starting structure with bonded anions, 0.82 eV higher; Zn2 from a starting structure with bonded anions, 1.01 eV higher."]}, "run_times": {"this_property": ["The learned potential PET-OMat, relaxations of a supercell with a vacancy (129 atoms, 2 defect positions): 1.7 min on 16 vCPUs (Intel Xeon).", "r²SCAN relaxation in a fixed cell, 18 runs (8 k-points): from 76 s (129 atoms, 5 steps) to 8.1 min (129 atoms, spin-polarised, 12 steps) on 16 vCPUs (AMD EPYC), summing to 61 min.", "r²SCAN single point, 30 runs (129 atoms, spin-polarised): from 1.7 min to 3.7 min (both of those: 8 k-points) on 16 vCPUs, summing to 72 min.", "r²SCAN single point, 2 runs (26 atoms): 17 s (60 k-points) and 18 s (40 k-points) on 4 vCPUs.", "r²SCAN single point, 4 runs (129 atoms, 8 k-points, spin-polarised): 5.7 to 8.3 min each on 16 vCPUs (AMD EPYC), summing to 29 min.", "Together these used 44 vCPU-hours.", "Its runs, timed or not, include those on the perfect crystal, but not any shared ones behind its element's energy."]}}